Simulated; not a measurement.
{"molecule": "GeMeBr3", "what": "The cross section and rate for the ionisation of tribromo(methyl)germane by electrons, with its polarisability, in the gas", "formula": "CH3Br3Ge", "ligands": {"Me": "methyl"}, "about": "Each species is calculated as one molecule in vacuum, in its lowest form found. Molecules are chosen to fill series, and some have never been made.", "series": ["The ions of MMeBr3, in the gas", "The ions of GeBr3X, in the gas", "The ions of GeMeX3, in the gas", "The ions of GeMe₄₋ₙBrₙ, in the gas", "The ions of GeMeBrₙ, in the gas"], "method": {"structure": "The lowest form found of the neutral, a singlet, from starts that the learned potential OrbMol-v2 proposed. It was relaxed in ωB97X-D3(BJ), in PySCF.", "cross_section": "The binary-encounter-Bethe (BEB) model of Kim and Rudd (Phys. Rev. A 50, 3954), a formula with no fitted constant, on the binding and kinetic energies of Hartree–Fock orbitals from PySCF 2.15.1. Those are in def2-TZVP. The level with the largest share (94%) of the orbital that ωB97X-D3(BJ)'s ion lacks is moved to ωB97M-V's vertical ionisation energy, as is any that lies above that, and the others keep Hartree–Fock's energies, which are often too deep. The rates depend strongly on those levels, so they're rougher than the peak. It's the total over all the ions that a collision gives, but leaves out excitation followed by autoionisation. Orbitals of like energies are listed together. Atoms beyond Ne have that basis uncontracted, and SBKJC core potentials, after Huo and Kim (Chem. Phys. Lett. 319, 576). Ionisation from those cores is left out.", "on_G₀W₀'s_levels": "The same sum, on ωB97X-D3(BJ)'s orbitals in that basis, with their binding energies from PySCF's G₀W₀ (density-fitted, by analytic continuation), and with no level moved. Each estimates a band of the photoelectron spectrum, without spin–orbit coupling, though beyond about 20 eV a real band often breaks up into satellites. Levels that DFT puts deeper than 40 eV only keep DFT's energies, and are marked so. A level's make-up is Löwdin's, in the free atoms' orbitals.", "dipole_and_polarisability": "ωB97M-V without its VV10 term, in PySCF, with all electrons in x2c-TZVPPall and diffuse functions. The polarisability is the electronic part alone, from the dipole in small static fields."}, "checks_against_measurements": ["On 13 measured peak cross sections of main-group molecules (etchants, CO2 and halides of Si, Ga, Ge and Sn), BEB on Hartree–Fock's levels is off by a mean of 1.54 Å² (20.6%), and it misses the limits that were set beforehand (20% in values, 50% in their differences, and 85% of those with the right sign). Its mean signed error is -9.8%, and its largest is 3.71 Å². Its differences between related molecules are 38% off, and 10 of the 11 that are clearly not zero have the right sign. On those 13, BEB on G₀W₀'s levels is off by 22.7%, and misses the limits too. On 7 more (alcohols, oxides of nitrogen and C2H2), which are too few to judge, the two are off by 12.5% and 20.6%, or 16.1% and 19.5% with a rough value for SiMe4.", "The rates, and the cross sections away from the peak, aren't checked.", "On 240 measured photoelectron bands up to 20 eV, of 50 small closed-shell molecules with no metal (matched in order), G₀W₀ is off by a mean of 0.24 eV (1.6%) and at most 1.0 eV, which passes the limit of 3% that was set beforehand. On 58 measured first bands of closed shells, many with heavy atoms, G₀W₀ is off by a mean of 0.15 eV (1.3%) and at most 0.5 eV, which passes the limit of 3% that was set beforehand. Radicals' aren't checked.", "On 16 measured polarisabilities (of hydrides, halides, three metallocenes and OsO4), ωB97M-V is off by a mean of 0.31 Å³ (3.6%), which passes the limit of 6% that was set beforehand, as do its trends. It had no case like this one, so this counts as unchecked."], "vertical_ionisation_energy_eV": {"ωB97M-V": 10.58, "PBE0-D3(BJ)": 10.11, "r²SCAN-D4": 9.89, "B2GP-PLYP-D3(BJ)": 10.35, "CCSD(T)": 10.56}, "Hartree–Fock_orbitals_[binding_eV,kinetic_eV,electrons]": [[11.3, 19.2, 2, "moved to the ionisation energy"], [11.5, 18.8, 4], [11.5, 21.4, 2], [12.1, 17.6, 4], [13.8, 18.1, 6], [16.5, 24.9, 4], [18.9, 15.8, 2], [26.7, 31.2, 2], [28.2, 13.4, 4], [29.3, 11.8, 2], [306.4, 435.9, 2]], "BEB_cross_section_Å²": {"12 eV": 0.405, "15 eV": 2.9, "20 eV": 7.28, "30 eV": 12.8, "50 eV": 16.7, "70 eV": 17.1, "100 eV": 16.1, "200 eV": 12.1, "500 eV": 6.82, "1000 eV": 4.06}, "its_peak": {"eV": 64, "Å²": 17.1}, "BEB_rate_coefficient_for_Maxwellian_electrons_m³_per_s": {"kT = 2 eV": {"value": 3.9e-16, "with_the_methods'_highest_and_lowest_ionisation_energies": [3.9e-16, 4.5e-16]}, "kT = 3 eV": {"value": 3.6e-15, "with_the_methods'_highest_and_lowest_ionisation_energies": [3.6e-15, 3.9e-15]}, "kT = 5 eV": {"value": 2.5e-14, "with_the_methods'_highest_and_lowest_ionisation_energies": [2.5e-14, 2.6e-14]}, "kT = 10 eV": {"value": 1.3e-13, "with_the_methods'_highest_and_lowest_ionisation_energies": [1.3e-13, 1.3e-13]}}, "on_G₀W₀'s_levels": {"G₀W₀_levels_[binding_eV,kinetic_eV,electrons,make-up]": [[10.8, 19.2, 6, "99% Br 4p"], [10.9, 21.8, 2, "77% Br 4p"], [11.4, 17.7, 4, "99% Br 4p"], [13.0, 18.6, 6, "60% Br 4p"], [15.4, 24.7, 4, "55% C 2p, 32% H 1s"], [17.5, 16.3, 2, "32% Br 4p, 31% Ge 4s"], [23.5, 31.9, 2, "48% C 2s, 33% H 1s"], [24.2, 13.6, 4, "88% Br 4s"], [25.2, 11.6, 2, "72% Br 4s"], [280.4, 435.5, 2, "99% C 1s", "DFT's"]], "BEB_cross_section_Å²": {"12 eV": 0.822, "15 eV": 3.79, "20 eV": 8.67, "30 eV": 14.7, "50 eV": 18.7, "70 eV": 18.9, "100 eV": 17.7, "200 eV": 13.2, "500 eV": 7.37, "1000 eV": 4.37}, "its_peak": {"eV": 62, "Å²": 19.0}, "BEB_rate_coefficient_for_Maxwellian_electrons_m³_per_s": {"kT = 2 eV": 5.3e-16, "kT = 3 eV": 4.6e-15, "kT = 5 eV": 3e-14, "kT = 10 eV": 1.5e-13}, "agreement": "Its first level, at 10.65 eV, is within 1% of ωB97M-V's vertical ionisation energy without its spin–orbit shift. Its peak is 11% above that on Hartree–Fock's levels, and its rate at kT = 3 eV is 28% above theirs."}, "in_ωB97M-V": {"dipole_moment_D": 2.33, "mean_polarisability_Å³": 16.1}, "atoms_in_ωB97X-D3(BJ)_Å": "Ge 0.000 0.000 0.000; C -0.631 1.450 1.099; H -1.296 1.051 1.865; H 0.224 1.939 1.567; H -1.169 2.162 0.473; Br -1.739 -1.073 -1.009; Br 1.138 -1.530 1.248; Br 1.402 0.758 -1.629", "run_times": ["ωB97X-D3(BJ) relaxations of a neutral species, with its vibrations, and its single points in four functionals and with spin–orbit coupling, and its ions at that structure, its Hartree–Fock orbitals and its dipole in small fields, in PySCF (8 atoms): 1,086 s on 8 vCPUs (AMD EPYC).", "ωB97X-D3(BJ) single points of a neutral and its cation, with the neutral's Hartree–Fock orbitals and G0W0 levels, in PySCF (8 atoms): 146 s on 4 vCPUs (Intel Xeon)."]}